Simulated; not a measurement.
{"formula": "BaSr2ZnO4", "space_group": "Cmcm", "property": "surface energy and band edges", "of": {"face": "(1 0 0)", "termination": "BaSr2ZnO4, with BaSr2ZnO4 at 1.79 Å beneath it as cut"}, "method": {"name": "r²SCAN on a slab, with HSE06 for the band edges that are marked so", "program": "dft", "known_error": "In our tests on ten faces, ionisation energies were on average 0.4 eV off in HSE06 and 0.8 in r²SCAN, and up to 1.1 and 1.7 too low (MgO), and seven faces' affinities 0.3 and 0.4 eV off on average, and up to 0.9 and 1.2; the surface energy is untested."}, "notes": ["The band edges are the crystal's own, and leave out the face's states in the gap.", "The cut breaks 10.7 Sr–O (2.46 to 2.62 Å), 8.0 Ba–O (2.82 to 2.86 Å) and 2.7 Zn–O (2.09 Å) bonds per nm², for the two new faces together.", "The slab is bare and stoichiometric. A learned potential (PET-OMat) chose its cut and starting positions, from which r²SCAN relaxed it, with its middle held. A reconstruction may have been missed.", "The remaining notes are on the crystal's structure and ground state.", "The gap in r²SCAN is typically 20 to 30% too narrow, by our tests."], "caution": "Some of these results are doubtful; see the notes after them.", "values": {"surface_energy_J_per_m2": 1.13, "ionisation_energy_eV": 3.99, "electron_affinity_eV": 0.64, "ionisation_energy_hse06_eV": 4.6, "electron_affinity_hse06_eV": 0.26, "gap_at_face_eV": 1.78, "filled_surface_states_above_valence_top_eV": 0.9, "empty_surface_states_below_conduction_bottom_eV": 0.67, "tensile_surface_stress_averaged_over_directions_N_per_m": 0.6, "outer_atoms_move_out_from_slab_middle_A": {"Ba": -0.19, "Sr": -0.07, "Zn": 0.55, "O": {"least": -0.27, "greatest": 0.17}}}, "structure": {"cell": {"a": 3.58, "b": 12.109, "c": 12.345}, "sites": [["Ba", "4c", 0, 0.1059, 0.25], ["Sr", "8f", 0, 0.369, 0.0459], ["Zn", "4c", 0, 0.8335, 0.25], ["O", "4a", 0, 0, 0], ["O", "4c", 0, 0.4218, 0.25], ["O", "8f", 0, 0.2658, 0.6264]], "relaxed_in": "r²SCAN", "starting_structure": "a calculated one from the Alexandria database", "slab": {"atoms": 144, "thickness_A": 16.1, "surface_cell": {"a": 12.11, "b": 12.34, "gamma": 90.0}}}, "ground_state": {"method": "r²SCAN", "program": "dft", "energy_above_hull_meV_per_atom": 23, "magnetic_order": "none"}, "notes_on_the_results": {"notes": ["Relaxing moves Zn atoms by up to 1.2 Å, so the values are of a face that has rearranged, and may no longer end as it was cut.", "The lowest of the face's empty states lies only 1.31 eV under the vacuum level, and so may reach well outside the face."]}, "run_times": {"this_property": ["The learned potential PET-OMat, first guess at the structure, which DFT may not use (16 atoms): 14 s on 4 vCPUs (AMD EPYC).", "The learned potential PET-OMat, screening and relaxations of candidate slabs, 3 runs (at most 128 atoms): from 61 s (1 face) to 12 min (13 faces) on 16 vCPUs (AMD EPYC), summing to 16 min.", "r²SCAN relaxation in a fixed cell, 6 runs (cell with vacuum): from 40 s (32 atoms, 10 k-points, 6 steps) to 2.7 min (96 atoms, 4 k-points, 5 steps) on 16 vCPUs, summing to 8.6 min.", "r²SCAN single point, 5 runs (cell with vacuum): from 21 s (64 atoms, 6 k-points) to 65 s (144 atoms, 4 k-points) on 16 vCPUs, summing to 3.0 min.", "r²SCAN single point, 7 runs: from 20 s (16 atoms, 54 k-points) to 87 s (32 atoms, 12 k-points, cell with vacuum) on 4 vCPUs (Intel Xeon), summing to 4.8 min.", "r²SCAN single point with band energies, 3 runs (cell with vacuum): from 72 s (96 atoms, 6 k-points, bands at 14 k-points) to 2.5 min (144 atoms, 4 k-points, bands at 12 k-points) on 16 vCPUs (AMD EPYC), summing to 5.3 min.", "r²SCAN single point with band energies (16 atoms, 24 k-points, bands at 1 k-point): 10 s on 4 vCPUs (Intel Xeon).", "HSE06 single point with band energies (16 atoms, 24 k-points, bands at 1 k-point): 9 s on 16 vCPUs (AMD EPYC).", "HSE06 single point, 3 runs (cell with vacuum): from 39 s (96 atoms, 1 k-point) to 41 s (64 atoms, 2 k-points) on 16 vCPUs (AMD EPYC), summing to 2.0 min.", "Together these used 9.8 vCPU-hours.", "These runs were for 3 cuts of its faces together."]}}